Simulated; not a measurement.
{"formula": "Sc11Cu4Al9", "space_group": "Cmmm", "property": "plasma frequency and Fermi velocity", "method": {"name": "r²SCAN", "program": "The DFT code and BoltzTraP2 26.3.1", "known_error": "In our tests on 28 metals, its plasma frequencies missed the measured ones by 13% in the median and were mostly too high, most of all in the magnets Fe and FeSn, at 1.7 and 2.6 times the measured."}, "notes": ["BoltzTraP2 interpolated the bands from 1520 irreducible k-points. The sums over the Fermi surface are at 300 K, without spin–orbit coupling. The plasma frequency is Drude's, unscreened. All electrons are taken to have one mean free path λ, which isn't calculated. Correlations that make electrons heavier are left out."], "structure": {"cell": {"a": 13.31, "b": 20.036, "c": 3.295}, "sites": [["Sc", "2a", 0, 0, 0], ["Sc", "4g", 0.3048, 0, 0], ["Sc", "4i", 0, 0.1608, 0], ["Sc", "4i", 0, 0.3701, 0], ["Sc", "8p", 0.2371, 0.1744, 0], ["Cu", "8q", 0.153, 0.3989, 0.5], ["Al", "2c", 0.5, 0, 0.5], ["Al", "8q", 0.1038, 0.2649, 0.5], ["Al", "8q", 0.1463, 0.0709, 0.5]], "relaxed_in": "r²SCAN", "starting_structure": "a calculated one from the Alexandria database"}, "values": {"plasma_frequency_eV": 2.73, "rms_fermi_velocity_1e5_m_per_s": 3.0, "resistivity_times_mean_free_path_1e-16_ohm_m2": 22.0, "lowest_plasma_frequency_eV": 1.76, "highest_plasma_frequency_eV": 3.88, "resistivity_times_mean_free_path_along_best_axis_1e-16_ohm_m2": 12.1, "resistivity_times_mean_free_path_along_worst_axis_1e-16_ohm_m2": 41.6}, "ground_state": {"method": "r²SCAN", "program": "dft", "energy_above_hull_meV_per_atom": 2, "magnetic_order": "none"}, "notes_on_the_results": {"notes": ["The plasma frequency is 3.88 eV along c, 2.06 along a and 1.76 along b, with a root mean square of 2.73. On their own k-mesh, these sums have 0.58 states per eV and atom at the Fermi level.", "The resistivity times λ is 12.1 × 10⁻¹⁶ Ω m² along c, 33.9 along a and 41.6 along b, with a harmonic mean of 22.0."]}, "run_times": {"this_property": ["r²SCAN single point with band energies, 10 runs (24 atoms, 108 k-points): from 16 s (bands at 36 k-points) to 81 s (bands at 760 k-points) on 16 vCPUs (AMD EPYC), summing to 8.8 min.", "BoltzTraP2, band interpolation and Boltzmann transport, 5 runs (24 atoms, 13 bands): from 4 s (36 irreducible k-points) to 13 s (1,520 irreducible k-points) on 4 vCPUs (AMD EPYC), summing to 31 s.", "Together these used 2.4 vCPU-hours."]}}